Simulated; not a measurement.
{"conductor": "Ta (bcc)", "boundary": "Σ3 (22-1)/(001)[1-10] asymmetric tilt boundary", "disorientation_deg": 60.0, "series": ["The resistance of grain boundaries in Ta (bcc): the misorientation of the (111) twin, on other planes through [1-10]", "The resistance of the Σ3 (22-1)/(001)[1-10] asymmetric tilt boundary in cubic conductors"], "method": "Landauer transmission at zero bias between two semi-infinite perfect crystals, from plane-wave PAW DFT in our DFT code, in r²SCAN, PBEsol, LAK (the meta-GGA of Lebeda, Aschebrock and Kümmel) and PBEsol+SOC (with spin–orbit coupling), all on one structure. The junction's potential comes from a slab of 91 atoms, with about 15 Å or more of each crystal, k-points that span 38 Å or more, a Gaussian smearing of 0.1 eV and no search for lower electronic states. Each crystal's potential comes from a bulk run of its own. The plane waves fade out smoothly around 330 eV in r²SCAN, 300 eV in PBEsol, 570 eV in LAK and 300 eV in PBEsol+SOC. The conductance per area, G, is averaged over the electrons' energies at 300 K, with the atoms at rest, and is summed over 291 inequivalent k-points in r²SCAN, which the program refined. With G₁ and G₂ the perfect crystals' ballistic conductances, the specific resistance is 1/G − (1/G₁ + 1/G₂)/2, a formula that takes the arriving electrons' directions to be randomised. 1 fΩ m² is 10⁻¹⁵ Ω m². In r²SCAN, PBEsol, LAK and PBEsol+SOC we left out the program's second self-consistent run, at 300 K and on refined k-points.", "structure_found_by": "The clean boundary is flat, ordered and at 0 K. 3,819 trials on interatomic potentials, ranked by the learned potential PET-MAD, proposed its forms. r²SCAN relaxed the best in a periodic bicrystal, whose boundaries are about 13 Å apart, and this is the lowest that ended soundly, or the simplest that ties with it. It was then set between two perfect crystals at r²SCAN's lattice, which were held at the offset of that bicrystal's grains, and r²SCAN relaxed the 20 Å between them again, in a slab with about 7 Å or more of each.", "tests": "On 15 ordered grain boundaries in 11 conductors, 25 Å of each crystal in the slab changed the resistance by at most 0.5%. Relaxing a region about 10 Å thicker around each of those boundaries changed its resistance by at most 2%. As a second code, SIESTA with TBtrans repeated 200 of our smaller ordered boundaries in PBEsol, on the same structures and by the same formula. Of those, 95 had a guest, and 183 were drawn at random. It gave no result on 2 more. Our DFT code's whole resistance differed from SIESTA's by a median 1.3%, and by at most 20%.", "lab_check": "This method missed its lab check. As a share of what measured polycrystals show for each boundary crossed, which is itself uncertain by up to twofold, the median resistance of clean coincidence boundaries was about 90% in Al, 20% in Cu and 20% in Ni. Against less certain measurements it was about 50% in Au and 80% in Mo. Aluminium's coherent twin resisted 9 times as much as in its one measurement, in each of two programs. Earlier studies by this method missed too, as real boundaries in bulk metals resisted more than the calculated ones.", "doubts": ["Some of these results are doubtful; see the notes after them."], "results": {"r²SCAN": {"specific_resistance_fOhm_m2": 0.549, "conductance_per_fOhm_m2": 0.8897, "perfect_crystal's_ballistic_conductance_per_fOhm_m2": {"lower grain": 1.71, "upper grain": 1.78}, "percent_of_channels_reflected": {"lower grain": 47.8, "upper grain": 49.9}, "percent_that_must_reflect_for_want_of_a_channel_at_the_same_wavevector_of_this_cell": {"lower grain": 14.0, "upper grain": 17.0}, "program's_estimate_of_the_k_sum's_error_in_the_conductance_percent": 0.6}, "PBEsol": {"specific_resistance_fOhm_m2": 0.532, "conductance_per_fOhm_m2": 0.9157, "perfect_crystal's_ballistic_conductance_per_fOhm_m2": {"lower grain": 1.76, "upper grain": 1.82}, "percent_of_channels_reflected": {"lower grain": 47.8, "upper grain": 49.6}, "percent_that_must_reflect_for_want_of_a_channel_at_the_same_wavevector_of_this_cell": {"lower grain": 14.0, "upper grain": 16.0}, "program's_estimate_of_the_k_sum's_error_in_the_conductance_percent": 0.5}, "LAK": {"specific_resistance_fOhm_m2": 0.58, "conductance_per_fOhm_m2": 0.8462, "perfect_crystal's_ballistic_conductance_per_fOhm_m2": {"lower grain": 1.63, "upper grain": 1.69}, "percent_of_channels_reflected": {"lower grain": 48.1, "upper grain": 50.0}, "percent_that_must_reflect_for_want_of_a_channel_at_the_same_wavevector_of_this_cell": {"lower grain": 16.0, "upper grain": 19.0}, "program's_estimate_of_the_k_sum's_error_in_the_conductance_percent": 0.6}, "PBEsol+SOC": {"specific_resistance_fOhm_m2": 0.542, "conductance_per_fOhm_m2": 0.9049, "perfect_crystal's_ballistic_conductance_per_fOhm_m2": {"lower grain": 1.75, "upper grain": 1.81}, "percent_of_channels_reflected": {"lower grain": 48.2, "upper grain": 49.9}, "percent_that_must_reflect_for_want_of_a_channel_at_the_same_wavevector_of_this_cell": {"lower grain": 14.0, "upper grain": 17.0}, "program's_estimate_of_the_k_sum's_error_in_the_conductance_percent": 0.6}}, "range_across_methods_as_percent_of_their_mean": 8.7, "resistivity_that_one_such_boundary_across_a_line_every_10_nm_would_add_uOhm_cm": {"r²SCAN": 5.49, "PBEsol": 5.32, "LAK": 5.8, "PBEsol+SOC": 5.42}, "copper_calculated_likewise": {"boundary": "Σ5 (210)[001] symmetric tilt boundary", "specific_resistance_fOhm_m2": {"r²SCAN": 0.142, "PBEsol": 0.14, "LAK": 0.146}, "this_boundary's_over_that": {"r²SCAN": 3.9, "PBEsol": 3.8, "LAK": 4.0}}, "the_boundary": {"about": "In r²SCAN, for the clean boundary in the periodic bicrystal. A bond joins atoms within 3.99 Å. An atom is disturbed if its neighbours lie, as a root mean square, over a tenth of the shortest bond from their places in either grain.", "lattice_constants_A": [3.305, 3.305, 3.305], "energy_J_m2": 0.902, "excess_volume_A3_per_A2": 0.09, "repeat's_area_A2": 32.8, "the_boundary's_plane_is": "no mirror or glide plane", "disturbed_atoms_per_nm2": 21.4, "net_bonds_missing_per_nm2": 0.0, "shortest_distances_A": {"bicrystal": {"Ta–Ta": 2.55}, "bulk": {"Ta–Ta": 2.86}}}, "its_electrons": {"method": "r²SCAN", "percent_reflected_at_0.15_eV_below_the_Fermi_level_at_it_and_0.15_eV_above": [50, 49, 49], "least_and_most_Bader_charge_e": {"between_the_crystals": {"Ta": [-0.33, 0.19]}, "in_the_lower_crystal": {"Ta": 0.0}}}, "structure": {"repeat_in_the_plane_A": [[4.6737, 0.0, 0.0], [-2.3369, 7.0106, 0.0]], "lower_crystal": {"fills_the_heights_below_A": 3.11, "vectors_A": [[-4.6737, 0.0, 0.0], [2.3369, -7.0106, 0.0], [-2.3369, 1.5579, 0.5508]], "atoms_A": [["Ta", 2.337, 7.011, 6.14]]}, "atoms_between_A": [["Ta", 2.337, 6.226, 3.374], ["Ta", 2.337, 0.779, 3.934], ["Ta", 0.0, 2.341, 4.497], ["Ta", 2.337, 3.898, 5.043], ["Ta", 0.0, 5.456, 5.603], ["Ta", 0.0, 0.004, 6.149], ["Ta", 2.337, 1.559, 6.683], ["Ta", 0.0, 3.103, 7.252], ["Ta", 2.337, 4.673, 7.789], ["Ta", 0.0, 6.244, 8.356], ["Ta", 0.0, 0.776, 8.895], ["Ta", 2.337, 2.344, 9.457], ["Ta", 0.0, 3.906, 10.008], ["Ta", 2.337, 5.402, 10.498], ["Ta", 0.0, 6.999, 11.124], ["Ta", 0.0, 1.66, 11.596], ["Ta", 2.337, 3.04, 12.307], ["Ta", 0.0, 4.662, 12.801], ["Ta", 2.337, 6.505, 13.022], ["Ta", 2.337, 0.229, 14.364], ["Ta", 0.0, 2.37, 14.45], ["Ta", 2.337, 4.561, 14.68], ["Ta", 0.0, 0.089, 16.113], ["Ta", 0.0, 4.762, 16.164], ["Ta", 2.337, 2.365, 16.196], ["Ta", 2.337, 4.756, 17.793], ["Ta", 2.337, 0.067, 17.791], ["Ta", 0.0, 2.399, 17.796], ["Ta", 0.0, 4.731, 19.451], ["Ta", 0.0, 0.077, 19.441], ["Ta", 2.337, 2.396, 19.469], ["Ta", 0.0, 2.393, 21.123], ["Ta", 2.337, 0.06, 21.115], ["Ta", 2.337, 4.746, 21.103], ["Ta", 0.0, 4.737, 22.758], ["Ta", 2.337, 2.4, 22.756], ["Ta", 0.0, 0.057, 22.767]], "upper_crystal": {"fills_the_heights_above_A": 23.581, "vectors_A": [[-2.3369, -2.3369, 0.0], [2.3369, -2.3369, 0.0], [0.0, 2.3369, 1.6524]], "atoms_A": [["Ta", 2.337, 7.071, 19.45]]}}, "notes_on_the_results": {"doubts": ["In the transmission's longer slab r²SCAN leaves a force of 0.10 eV/Å on a relaxed atom."]}, "run_times": ["r²SCAN relaxation between two leads, in our DFT code (62 atoms): 13 s on one H100.", "r²SCAN transmission in our DFT code (91 atoms): 880 s on 32 vCPUs (Intel Xeon).", "PBEsol transmission in our DFT code (91 atoms): 534 s on 32 vCPUs (Intel Xeon).", "LAK transmission in our DFT code (91 atoms): 594 s on 32 vCPUs (AMD EPYC).", "PBEsol+SOC transmission in our DFT code (91 atoms): 226 s on one H100."]}